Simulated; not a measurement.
{"formula": "NbRhPt4", "space_group": "Cmmm", "property": "electric field gradients and quadrupole couplings", "method": {"name": "r²SCAN", "program": "dft", "known_error": "These runs use the DFT code's usual PAW data, as the ground state did."}, "notes": ["The gradients are for atoms at rest. Vzz is the tensor's principal value of largest size. A coupling is the size of eQVzz/h, for the isotope's tabulated quadrupole moment Q (Stone, IAEA, INDC(NDS)-0833, 2021). A site's number counts its element's sites in the structure's order.", "Spin–orbit coupling is left out, which can move the gradients at and beside Pt. In our tests it moved some heavy elements' by next to nothing, and Bi's in Bi₂Se₃ by over half.", "The gradients are those of the magnetic state, whose order, uneven filling of the orbitals or slight distortion can give a site a gradient or an asymmetry that the structure's symmetry forbids. Where it makes a site's atoms differ, the largest is given. An NQR line leaves out the hyperfine field of that order, which would split it."], "caution": "Some of these results are doubtful; see the notes after them.", "structure": {"cell": {"a": 3.908, "b": 11.898, "c": 3.942}, "sites": [["Nb", "2a", 0, 0, 0], ["Rh", "2c", 0.5, 0, 0.5], ["Pt", "4i", 0, 0.3416, 0], ["Pt", "4j", 0, 0.1638, 0.5]], "relaxed_in": "r²SCAN", "starting_structure": "a guess, made by putting other elements into another crystal's structure, and relaxing or resizing it with learned potentials"}, "values": {"sites": {"Nb": {"Vzz_1e21_V_per_m2": -2.4, "asymmetry": 0.43, "isotope": "93Nb", "quadrupole_coupling_size_MHz": 18.5, "highest_NQR_line_MHz": 3.04}, "Rh": {"Vzz_1e21_V_per_m2": -5.23, "asymmetry": 0.09}, "Pt1": {"Vzz_1e21_V_per_m2": -6.94, "asymmetry": 0.09, "Vzz_axis": "along c"}, "Pt2": {"Vzz_1e21_V_per_m2": -3.88, "asymmetry": 0.08, "Vzz_axis": "along a"}}}, "ground_state": {"method": "r²SCAN", "program": "dft", "energy_above_hull_meV_per_atom": 0, "magnetic_order": "ferromagnetic", "kind_of_order_is_decided_in_this_method": false}, "notes_on_the_results": {"notes": ["By Löwdin's projections in the DFT code, Pt1's d orbitals hold 8.93 electrons, and dxy + dx²−y² − (dxz + dyz)/2 − dz² is 0.00, with z along the axis of Vzz; Pt2's d orbitals hold 8.92 electrons, and dxy + dx²−y² − (dxz + dyz)/2 − dz² is −0.01, with z along the axis of Vzz. These counts move charge from anions to cations, so they compare only between sites with like neighbours, and to about 0.03 electron. A positive imbalance makes Vzz more positive, but uneven p orbitals, which aren't counted, often outweigh it.", "The gradient at Pt1 and Pt2 is what is left of large parts that cancel.", "At Nb and Rh, a coarser mesh of k-points may change the gradient by up to a quarter, or by 0.04 × 10²¹ V/m² where it is small.", "We haven't compared a gradient at Pt1 and Pt2 with measurement, so the known error doesn't cover it.", "The remaining notes are on the crystal's structure and ground state.", "The magnetic order is undecided, since the lowest states are too close to rank with confidence. DFT often gives a metal weak moments that the real one lacks, so this one's may not be real.", "We don't give the band gap with spin–orbit coupling, which is in doubt."]}, "run_times": {"this_property": ["r²SCAN single point with electric field gradients (6 atoms, 4,200 k-points, spin-polarised): 42 s on 16 vCPUs (Intel Xeon).", "r²SCAN single point with electric field gradients on a coarser k-mesh as a check (6 atoms, 2,112 k-points, spin-polarised): 2.2 min on 4 vCPUs (Intel Xeon).", "r²SCAN single point (6 atoms, 972 k-points, spin-polarised): 1.8 min on 4 vCPUs (AMD EPYC).", "Together these used 27 vCPU-minutes."]}}